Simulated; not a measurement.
{"formula": "BiCu6O8", "space_group": "Fm-3m", "property": "band gap and magnetic moments under pressure", "method": {"name": "r²SCAN, from cells of slightly less and more volume with the shape and atoms relaxed, at 0 K", "program": "dft", "known_error": "In our tests of r²SCAN on nine mostly stiff crystals without moments, the gap's dE/d ln V was on average 1.0 eV from the measured one and its dE/dP 7 meV per GPa, though a soft crystal's error per GPa can be many times that, and those tests say nothing of a magnet's slopes."}, "notes": ["The remaining notes are on the crystal's structure and ground state.", "r²SCAN binds monovalent Cu in oxides too weakly against divalent Cu and the metal, by about 0.1 eV for each Cu atom in our test against measurement. So it makes Cu₂O unstable against CuO and Cu, though the real one is stable.", "r²SCAN can choose the wrong magnetic order, or give one to a crystal that really has none."], "caution": "Some of these results are doubtful; see the notes after them.", "values": {"gap_slope_with_pressure_meV_per_GPa": -2.9, "gap_slope_with_log_volume_eV": 0.41, "least_direct_gap_slope_with_log_volume_eV": 2.32, "log_moment_slope_with_log_volume": 0.35, "hydrostatic_bulk_modulus_GPa": 139}, "structure": {"cell": {"a": 9.303}, "sites": [["Bi", "4a", 0, 0, 0], ["Cu", "24d", 0, 0.25, 0.25], ["O", "32f", 0.1447, 0.1447, 0.1447]], "relaxed_in": "r²SCAN", "starting_structure": "a calculated one, made by putting other elements into a structure from the Materials Project or the Crystallography Open Database and relaxing it with the learned potential PET-OMat"}, "ground_state": {"method": "r²SCAN", "program": "dft", "energy_above_hull_meV_per_atom": 67, "band_gap_eV": 0.05, "band_gap_with_spin_orbit_eV": 0.0, "magnetic_order": "antiferromagnetic"}, "notes_on_the_results": {"notes": ["With 1% less and more volume (steps of 0.01 in ln V), and the shape and atoms relaxed, in the same magnetic order, the pressure changes by +1.42 and −1.36 GPa, which is a bulk modulus of 139 GPa.", "The r²SCAN gap changes by −4 meV when squeezed and by +4 meV when stretched, so dE/d ln V is 0.41 eV and dE/dP is −2.9 meV per GPa.", "The least direct gap changes by −23 meV when squeezed and by +23 meV when stretched, so its dE/d ln V is 2.32 eV and its dE/dP is −16.7 meV per GPa.", "The integral of the spin density's size, which is 0.35 μB per atom, changes by −0.36% when squeezed and by +0.34% when stretched, so d ln m/d ln V is 0.35.", "A slope of under 1 eV in the volume is within the method's error, so even its sign is unsure.", "Spin–orbit coupling closes the gap in r²SCAN, so these values, which leave it out, may be far off.", "The remaining notes are on the crystal's structure and ground state.", "In its magnetic order, a distortion strains the crystal by up to 0.3% and shifts atoms by up to 0.02 Å, which is averaged out in the structure that is given.", "Without a U, the gap in r²SCAN of a compound with moments on an open d shell can be several times too narrow."]}, "run_times": {"this_property": ["r²SCAN relaxation in a fixed cell, 5 runs (30 atoms, 216 k-points, spin-polarised): from 54 s (1 step) to 1.9 min (5 steps) on 16 vCPUs (AMD EPYC), summing to 6.5 min.", "r²SCAN single point with band energies, 3 runs (30 atoms, 216 k-points, spin-polarised): from 68 s (bands at 41 k-points) to 2.0 min (bands at 80 k-points) on 16 vCPUs (AMD EPYC), summing to 4.5 min.", "Together these used 2.9 vCPU-hours."]}}